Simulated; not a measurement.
{"formula": "Rb3NaMnCl6", "space_group": "R-3m", "property": "refractive index and optical absorption", "method": {"name": "r²SCAN+U+rVV10 by independent particles, moved to HSE06's gap, without excitons, local fields, phonons or spin–orbit coupling", "program": "dft", "known_error": "We have no test on magnets, and in our tests on 54 other crystals with direct gaps over 1.2 eV, it missed the refractive index measured below the gap by 3% on average."}, "notes": ["In a magnet one shift for all transitions is crude, and those within an ion's own shell, which colour many such crystals, are missing.", "The onsets share the error of HSE06's gap. We have no test on such salts of divalent manganese, and in our tests on ten ionic halides without moments, to which it gave 4 to 6 eV, HSE06 was 1.1 to 2.6 eV narrower than the measured band gap.", "The remaining notes are on the crystal's structure and ground state.", "In our tests on five chlorides and bromides, the gap in r²SCAN with a U was up to 1.5 eV too narrow.", "r²SCAN+U+rVV10 can choose the wrong magnetic order, or give one to a crystal that really has none."], "caution": "The crystal's structure or ground state is in some doubt; see the notes after the results.", "structure": {"cell": {"a": 13.213, "c": 6.75}, "sites": [["Rb", "9d", 0.5, 0, 0.5], ["Na", "3b", 0, 0, 0.5], ["Mn", "3a", 0, 0, 0], ["Cl", "18h", 0.0899, 0.9101, 0.2277]], "relaxed_in": "r²SCAN+U+rVV10 (U = 1.7 eV on Mn)", "starting_structure": "a calculated one, made by putting other elements into a structure from the Materials Project or the Crystallography Open Database and relaxing it with the learned potential PET-OMat"}, "values": {"refractive_index_at_long_wavelengths": 1.59, "electronic_permittivity": 2.52, "refractive_index_at_589_nm": 1.61, "birefringence_at_long_wavelengths": 0.0, "birefringence_at_589_nm": 0.0, "abbe_number": 45, "onset_of_direct_absorption_at_1_per_μm_eV": 5.53, "onset_above_band_gap_eV": 0.65, "onset_of_direct_absorption_at_10_per_μm_eV": 6.63, "direct_absorption_at_589_nm_per_μm": 0, "efficiency_of_an_ideal_solar_cell_0.5_μm_thick_by_direct_absorption_percent": 0.0}, "ground_state": {"method": "r²SCAN+U+rVV10", "program": "dft", "energy_above_hull_meV_per_atom": 61, "magnetic_order": "antiferromagnetic", "kind_of_order_is_decided_in_this_method": false}, "notes_on_the_results": {"notes": ["Every transition is moved up by 0.77 eV, which makes the least direct gap 5.02 eV, as in HSE06. The band gap in HSE06 is 4.88 eV, and without phonons nothing is absorbed between the two.", "The transition across r²SCAN+U+rVV10's least direct gap is forbidden or nearly so: its Kane energy 2|p|²/m is under 0.01 eV. The first transition at that point whose mean Kane energy is 1 eV or more lies 1.08 eV higher.", "Direct absorption that is under 1 per μm, but can still matter in a thick piece, begins at the least direct gap of 5.02 eV.", "The polarisations' onsets lie close together: their spread, from where one reaches 1 per μm to where all do, is 0.08 eV.", "Up to 12 eV, the mean ε₂, smoothed by 0.1 eV, has peaks of 1.8 at 7.4 eV, 2.9 at 9.8 eV and 3.1 at 11.4 eV.", "The remaining notes are on the crystal's structure and ground state.", "The magnetic order is undecided, since the lowest states are too close to rank with confidence.", "The gap depends on the order: in r²SCAN+U+rVV10 and on the same k-points, another state, with a net moment of 5.0 μB per formula unit, has a gap that is 0.17 eV narrower."]}, "run_times": {"this_property": ["HSE06 single point with band energies (22 atoms, 12 k-points, bands at 4 k-points, spin-polarised): 34 s on 32 vCPUs (AMD EPYC).", "r²SCAN+U+rVV10 single point with independent-particle optics (22 atoms, 80 k-points, 221 bands, k·p interpolation between the k-points, spin-polarised): 2.5 min on 16 vCPUs (Intel Xeon).", "r²SCAN+U+rVV10 single point with independent-particle optics (22 atoms, 80 k-points, 1 k-point for the optics, 67 empty bands, spin-polarised): 45 s on 16 vCPUs (AMD EPYC).", "Together these used 70 vCPU-minutes."]}}